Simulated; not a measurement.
{"formula": "YOF", "space_group": "P2_1/c", "property": "infrared spectrum", "method": {"name": "r²SCAN, from the harmonic vibrations at Γ and the Born charges", "program": "dft", "known_error": "In our tests of r²SCAN on 200 measured infrared and Raman lines of 41 crystals, half of the frequencies were within 1.6% and nine in ten within 7%, soft ones worst, but no intensity was compared with a measurement."}, "notes": ["By symmetry, the optical modes are 9Ag + 9Bg, seen in Raman spectra alone; and 8Au + 7Bu, seen in infrared spectra alone.", "The lines are at their harmonic, transverse frequencies. Stability away from Γ wasn't calculated. Intensities are areas, averaged over directions and for a mole of the formula as it's written. A relative one has the largest as 100, and is null where symmetry forbids the line. Brackets give the direction of the field that is absorbed. Only the main shares of the kinetic energy are given. A line with no motion named may still stretch bonds.", "The remaining notes are on the crystal's structure and ground state.", "The gap in r²SCAN is typically 20 to 30% too narrow, by our tests."], "caution": "Some of these results are doubtful; see the notes after them.", "structure": {"cell": {"a": 5.607, "b": 5.502, "c": 5.596, "beta": 99.7}, "sites": [["Y", "4e", 0.1953, 0.0245, 0.2863], ["O", "4e", 0.036, 0.7478, 0.51], ["F", "4e", 0.4468, 0.1868, 0.6422]], "relaxed_in": "r²SCAN", "starting_structure": "a calculated one from the Alexandria database"}, "values": {"infrared_active_lines": 15, "strongest_line_cm-1": 355, "its_intensity_km_per_mol": 515, "total_intensity_km_per_mol": 1720, "highest_polar_longitudinal_frequency_cm-1": 636, "lines": [{"frequency_cm-1": 62, "symmetry": "Ag", "relative_intensity": null, "raman_active": true, "kinetic_energy": "F 97%"}, {"frequency_cm-1": 136, "symmetry": "Bu (⊥ b)", "relative_intensity": 6, "raman_active": false, "kinetic_energy": "F 86%"}, {"frequency_cm-1": 144, "symmetry": "Au (∥ b)", "relative_intensity": 6, "raman_active": false, "kinetic_energy": "F 85%"}, {"frequency_cm-1": 162, "symmetry": "Ag", "relative_intensity": null, "raman_active": true, "kinetic_energy": "Y 94%"}, {"frequency_cm-1": 172, "symmetry": "Au (∥ b)", "relative_intensity": 1, "raman_active": false, "kinetic_energy": "Y 93%"}, {"frequency_cm-1": 177, "symmetry": "Ag", "relative_intensity": null, "raman_active": true, "kinetic_energy": "Y 97%"}, {"frequency_cm-1": 182, "symmetry": "Bg", "relative_intensity": null, "raman_active": true, "kinetic_energy": "Y 69%, F 30%"}, {"frequency_cm-1": 191, "symmetry": "Bg", "relative_intensity": null, "raman_active": true, "kinetic_energy": "Y 94%"}, {"frequency_cm-1": 197, "symmetry": "Au (∥ b)", "relative_intensity": 1, "raman_active": false, "kinetic_energy": "Y 95%"}, {"frequency_cm-1": 201, "symmetry": "Bg", "relative_intensity": null, "raman_active": true, "kinetic_energy": "F 67%, Y 32%"}, {"frequency_cm-1": 225, "symmetry": "Bu (⊥ b)", "relative_intensity": 16, "raman_active": false, "kinetic_energy": "F 88%", "motion": "stretches Y–F"}, {"frequency_cm-1": 243, "symmetry": "Ag", "relative_intensity": null, "raman_active": true, "kinetic_energy": "F 84%", "motion": "stretches Y–F"}, {"frequency_cm-1": 273, "symmetry": "Bg", "relative_intensity": null, "raman_active": true, "kinetic_energy": "Y 50%, F 44%", "motion": "stretches Y–F"}, {"frequency_cm-1": 278, "symmetry": "Au (∥ b)", "relative_intensity": 9, "raman_active": false, "kinetic_energy": "F 94%", "motion": "stretches Y–F"}, {"frequency_cm-1": 293, "symmetry": "Ag", "relative_intensity": null, "raman_active": true, "kinetic_energy": "Y 93%"}, {"frequency_cm-1": 298, "symmetry": "Bu (⊥ b)", "relative_intensity": 13, "raman_active": false, "kinetic_energy": "Y 84%"}, {"frequency_cm-1": 303, "symmetry": "Au (∥ b)", "relative_intensity": 0, "raman_active": false, "kinetic_energy": "O 49%, F 46%", "motion": "stretches Y–F and Y–O"}, {"frequency_cm-1": 307, "symmetry": "Bg", "relative_intensity": null, "raman_active": true, "kinetic_energy": "Y 45%, F 36%, O 19%"}, {"frequency_cm-1": 313, "symmetry": "Ag", "relative_intensity": null, "raman_active": true, "kinetic_energy": "F 55%, O 42%", "motion": "stretches Y–F"}, {"frequency_cm-1": 315, "symmetry": "Bu (⊥ b)", "relative_intensity": 17, "raman_active": false, "kinetic_energy": "O 91%", "motion": "stretches Y–O"}, {"frequency_cm-1": 332, "symmetry": "Ag", "relative_intensity": null, "raman_active": true, "kinetic_energy": "O 95%", "motion": "stretches Y–O"}, {"frequency_cm-1": 334, "symmetry": "Bg", "relative_intensity": null, "raman_active": true, "kinetic_energy": "F 52%, O 42%", "motion": "stretches Y–F"}, {"frequency_cm-1": 348, "symmetry": "Bu (⊥ b)", "relative_intensity": 54, "raman_active": false, "kinetic_energy": "F 60%, Y 28%", "motion": "stretches Y–F"}, {"frequency_cm-1": 355, "symmetry": "Au (∥ b)", "relative_intensity": 100, "raman_active": false, "kinetic_energy": "O 70%, Y 16%", "motion": "stretches Y–O"}, {"frequency_cm-1": 386, "symmetry": "Bu (⊥ b)", "relative_intensity": 90, "raman_active": false, "kinetic_energy": "O 86%", "motion": "stretches Y–O"}, {"frequency_cm-1": 391, "symmetry": "Au (∥ b)", "relative_intensity": 10, "raman_active": false, "kinetic_energy": "O 61%, F 36%", "motion": "stretches Y–O and Y–F"}, {"frequency_cm-1": 399, "symmetry": "Ag", "relative_intensity": null, "raman_active": true, "kinetic_energy": "F 55%, O 43%", "motion": "stretches Y–F"}, {"frequency_cm-1": 409, "symmetry": "Bg", "relative_intensity": null, "raman_active": true, "kinetic_energy": "F 64%, O 34%", "motion": "stretches Y–F"}, {"frequency_cm-1": 510, "symmetry": "Bg", "relative_intensity": null, "raman_active": true, "kinetic_energy": "O 98%", "motion": "stretches Y–O"}, {"frequency_cm-1": 515, "symmetry": "Bu (⊥ b)", "relative_intensity": 8, "raman_active": false, "kinetic_energy": "O 77%, F 20%", "motion": "stretches Y–O"}, {"frequency_cm-1": 525, "symmetry": "Ag", "relative_intensity": null, "raman_active": true, "kinetic_energy": "O 99%", "motion": "stretches Y–O"}, {"frequency_cm-1": 607, "symmetry": "Au (∥ b)", "relative_intensity": 3, "raman_active": false, "kinetic_energy": "O 98%", "motion": "stretches Y–O"}, {"frequency_cm-1": 611, "symmetry": "Bg", "relative_intensity": null, "raman_active": true, "kinetic_energy": "O 97%", "motion": "stretches Y–O"}]}, "ground_state": {"method": "r²SCAN", "program": "dft", "energy_above_hull_meV_per_atom": 6, "magnetic_order": "none"}, "notes_on_the_results": {"notes": ["The second strongest line, at 386 cm⁻¹, is 90% as strong as the strongest, so a small error could make them change places.", "The Born charges, as means over directions and each element's atoms, are 3.59 for Y, −2.26 for O and −1.33 for F.", "The remaining notes are on the crystal's structure and ground state.", "The crystal lies 6 meV per atom above another structure of this formula, a measured one (COD 2106385) in space group R-3m."]}, "run_times": {"this_property": ["r²SCAN DFPT Γ-point phonons, permittivity and Born charges with their ground state (12 atoms, 60 k-points, further k-points of its own for the field's response): 19 s on 16 vCPUs (AMD EPYC)."]}}